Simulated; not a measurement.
{"formula": "BaYbZn2Sn2", "space_group": "P-3m1", "property": "band gap", "method": {"name": "HSE06, without phonons or spin–orbit coupling", "program": "dft", "known_error": "In our tests HSE06 closed several narrow gaps, of up to 0.3 eV, and an optical one of 0.75 eV. A zero can also be false where the real crystal has a lower symmetry."}, "notes": ["The remaining notes are on the crystal's structure and ground state.", "r²SCAN binds trivalent Yb too weakly, by about 0.6 eV for each Yb atom beyond its usual error, and divalent YbCl₂ by 0.4, in our tests against measurement. It also puts Yb's filled 4f levels too high, which narrows the gap of a compound of divalent Yb or closes it."], "caution": "The crystal's structure or ground state is in some doubt; see the notes after the results.", "structure": {"cell": {"a": 4.662, "c": 8.603}, "sites": [["Ba", "1a", 0, 0, 0], ["Yb", "1b", 0, 0, 0.5], ["Zn", "2d", "1/3", "2/3", 0.3296], ["Sn", "2d", "1/3", "2/3", 0.7203]], "relaxed_in": "r²SCAN", "starting_structure": "a calculated one from the Open Quantum Materials Database"}, "values": {"band_gap_eV": 0.0, "band_gap_with_spin_orbit_eV": null}, "ground_state": {"method": "r²SCAN", "program": "dft", "energy_above_hull_meV_per_atom": 2, "band_gap_eV": 0.0, "band_gap_with_spin_orbit_eV": 0.0, "magnetic_order": "none"}, "notes_on_the_results": {"notes": ["HSE06 with spin–orbit coupling wasn't run, since so plain a metal would have no gap with it either.", "The remaining notes are on the crystal's structure and ground state.", "Spin–orbit coupling takes the ground state's density of states at the Fermi level from 0.32 to 0.99 per eV per atom. So large a change may come from a sharp peak, and is then unreliable."]}, "run_times": {"this_property": ["HSE06 single point with band energies (6 atoms, 144 k-points, bands at 3 k-points): 99 s on 16 vCPUs (Intel Xeon)."]}}